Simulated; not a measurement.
{"capacitor": "A film of polar (Pca2₁) Hf₀.₅Zr₀.₅O₂ (001), 8 cation planes thick, at the polar bulk's lattice, on Ti-ended TiN(111) and under Ir(111)", "model": "It's a periodic stack at 0 K, which starts as one domain with abrupt, coherent interfaces, though the search may move their outermost anions. The two electrodes' slabs touch across the cell's boundary, which shorts the capacitor. The cell's area is 79.2 Å², each plane has 6 of the film's cations, and the electrodes are strained onto it. The alloy is one ordered arrangement, with the same composition in every layer, so its gap can differ from a random alloy's. Unless a change is named, the film starts stoichiometric, with each face ending in half of a plane of O, one for each outermost cation. Polarisation is counted from the cubic fluorite's, with every O kept between its two planes of cations.", "method": "Plane-wave PAW DFT in VASP 6.6.1 at 520 eV, with 2 irreducible k-points, Gaussian smearing of 0.15 eV and no spin. For each face the learned potential PET-MAD proposed structures, from a basin-hopping search of the registry and the outermost atoms' places, at one orientation of the electrode. Where it found several low ones, they were ranked by three DFT steps each, in a film of 6 cation planes whose middle was held as in the bulk. PET-MAD alone chose the two electrodes' registry on each other. The whole stack's atoms and its third cell vector were then relaxed in r²SCAN+rVV10, with PET-MAD proposing the steps. Every other method is a single point on that structure. A barrier is the distance from the Fermi level to the film's band edge, extrapolated to its outermost cations along the straight line of the electrostatic potential at its middle's atoms, whose slope is the field. In a polar (001) fluorite that line is fitted with a tail from each face, which falls to 31% a plane, so its field is the one that the middle would have without the faces' distortions. r²SCAN+rVV10's edges are those of a crystal that repeats the film's middle, on a Γ-centred mesh and without spin–orbit coupling. Each other method's edges are those, moved by its difference from r²SCAN+rVV10 in the bulk. r²SCAN+rVV10, PBEsol, LDA and RPBE, whose gaps are too small, are each self-consistent in the whole stack, as is TASK, whose gap is wider. The values with HSE06's edges keep r²SCAN+rVV10's potential and Fermi level in the stack. The polarisation is the Berry phase of the crystal that repeats the middle, and the displacement field adds the electrons' response to the film's field, by PBEsol's optical permittivity. A layer's offset is null where it lacks a fifth or more of the bulk's anions. A contact is a pair within 1.2 times the sum of its covalent radii, and isn't a bond where anions lie between two metals.", "known_errors": "These ideal interfaces miss our marks against measured ones, which are rough, oxidised and full of defects. Our 52 barriers with HSE06's edges are a mean of 0.6 eV (28%) off, counting three that we couldn't calculate as wholly wrong, and their changes between electrodes 0.47 eV (94%), with 71% of signs right. In GaN the Fermi level always came out too near the valence band, by up to 1.2 eV. In our own tests, HSE06 in the whole stack differed from its edges alone by a mean of 0.15 eV, and by up to 0.7 (25%). An electrode twice as thick moved two stacks' barriers by up to 0.07 eV (3%), and Quantum ESPRESSO matched VASP's PBEsol barriers to a mean of 0.01 eV (under 1%). The barriers' changes on switching also miss our mark. Eight are a mean of 0.7 eV (130%) from measured ones, which is worse than guessing no change. SrRuO₃'s screening length on BaTiO₃ is 2.1 and 3.4 times two measured ones. An electrode twice as thick moved two stacks' changes by 0.05 eV (14 and 10%). The four built-in voltages that we checked against measurements were a mean of 1.3 V (about 190%) off, and two had the wrong sign. These energies have no measured values to be checked against. Faces of nearly the same energy can have very different barriers, and the search can miss a lower one. Between HfO₂, Hf₀.₅Zr₀.₅O₂ and ZrO₂ on one electrode, beyond the usual shift between those films, 30% of the barriers differed by over 0.25 eV (14% of their mean), and the worst by 2.5 eV, which can reverse the change on switching. So such a difference may come from the face that was found, and not from the film or electrode.", "numerical_checks": {"polarised_upwards": "The relaxation took 8 DFT points, and left a largest force of 0.017 eV/Å. With the faces' tails fitted, r²SCAN+rVV10's voltage across the film, as the top's barrier less the bottom's, is 1.78 V, where a plain line gives 1.43. A single point with spin ended with moments of up to 0.29 µB, on Ti, and an energy 0.044 eV a cell lower. A finer k-mesh moves PBEsol's barriers by up to 0.004 eV (0.1% of its gap), and the voltage across the film from 1.648 to 1.646 V (by 0%). Spin moves r²SCAN+rVV10's barriers by up to 0.006 eV (0.1% of its gap), and the voltage across the film from 1.784 to 1.774 V (by 1%).", "polarised_downwards": "The relaxation took 14 DFT points, and left a largest force of 0.024 eV/Å. With the faces' tails fitted, r²SCAN+rVV10's voltage across the film, as the top's barrier less the bottom's, is 1.62 V, where a plain line gives 1.61. A single point with spin ended with moments of up to 0.27 µB, on Ti, and an energy 0.049 eV a cell lower. A finer k-mesh moves PBEsol's barriers by up to 0.011 eV (0.3% of its gap), and the voltage across the film from 1.425 to 1.418 V (by 0%). Spin moves r²SCAN+rVV10's barriers by up to 0.016 eV (0.4% of its gap), and the voltage across the film from 1.623 to 1.632 V (by 1%)."}, "doubts": ["Some of these results are doubtful; see the notes after them."], "the_film's_bulk": {"lattice": "stress-free", "atoms_in_its_cell": 12, "that_cell's_r²SCAN+rVV10_edges_A": [5.245, 5.035, 5.057], "angles_deg": [90.0, 90.0, 90.0], "gaps_eV": {"r²SCAN+rVV10": 4.59, "PBEsol": 4.03, "LDA": 3.97, "RPBE": 4.14, "TASK": 5.33, "HSE06": 5.75}, "the_polar_phase's_r²SCAN+rVV10_polarisation_across_the_film_uC_per_cm2": 54.7, "its_PBEsol_optical_permittivity": 5.22}, "the_bottom_electrode": {"crystal": "rock-salt TiN", "face": "Ti-ended TiN(111)", "r²SCAN+rVV10_bulk_a_b_c_A": [4.222, 4.222, 4.222], "principal_strains_to_fit_the_film_percent": [1.4, 1.2], "atomic_planes": 7, "atoms_in_its_first_plane": {"Ti": 10}}, "the_top_electrode": {"crystal": "fcc Ir", "face": "Ir(111)", "r²SCAN+rVV10_bulk_a_b_c_A": [3.847, 3.847, 3.847], "principal_strains_to_fit_the_film_percent": [6.9, -3.6], "atomic_planes": 5, "atoms_in_its_first_plane": {"Ir": 12}}, "on_switching": {"about": "Each polarity has its own lowest interfaces, so these include any change in their bonding or registry, which a real electrode may not follow. The effective screening length is ε₀ times the barrier's change over the displacement field's, and is negative where that bonding outweighs the imperfect screening.", "the_bottom_electrode": {"electron_barrier_with_the_polarisation_pointing_away_less_towards_it_eV": {"r²SCAN+rVV10": 0.68, "PBEsol": 0.58, "LDA": 0.58, "RPBE": 0.62, "TASK": 0.8, "the_methods_agree_in_sign": "yes", "PBEsol_on_a_finer_k-mesh": 0.59, "r²SCAN+rVV10_with_spin": 0.7}, "r²SCAN+rVV10_effective_screening_length_A": 0.057}, "the_top_electrode": {"electron_barrier_with_the_polarisation_pointing_away_less_towards_it_eV": {"r²SCAN+rVV10": -0.84, "PBEsol": -0.81, "LDA": -0.79, "RPBE": -0.81, "TASK": -0.95, "the_methods_agree_in_sign": "yes", "PBEsol_on_a_finer_k-mesh": -0.81, "r²SCAN+rVV10_with_spin": -0.84}, "r²SCAN+rVV10_effective_screening_length_A": -0.07}, "built-in_voltage_as_the_top's_electron_barrier_less_the_bottom's_interpolated_to_no_displacement_field_V": {"r²SCAN+rVV10": 1.67, "PBEsol": 1.49, "LDA": 1.46, "RPBE": 1.52, "TASK": 1.86, "the_methods_agree_in_sign": "yes"}, "mean_of_the_two_electron_barriers_upwards_less_downwards_eV": {"r²SCAN+rVV10": 0.76, "PBEsol": 0.69, "LDA": 0.68, "RPBE": 0.71, "TASK": 0.87, "the_methods_agree_in_sign": "yes"}, "energy_polarised_upwards_less_downwards_J_per_m2": {"r²SCAN+rVV10": -2.06, "PBEsol": -1.84, "LDA": -1.86, "RPBE": -1.61, "the_methods_agree_in_sign": "yes", "PBEsol_on_a_finer_k-mesh": -1.87, "r²SCAN+rVV10_with_spin": -2.05}, "r²SCAN+rVV10_voltage_on_the_top_electrode_that_would_make_both_equally_stable_to_first_order_V": 1.94}, "polarised_upwards": {"outcome": "It stays polar, with 127% of the bulk's polarisation across its middle.", "between_the_outermost_cation_planes_A": 17.49, "barriers_at_the_bottom_and_top_eV": {"HSE06's edges on r²SCAN+rVV10's line-up": {"for_electrons": [1.58, 3.37], "for_holes": [4.23, 2.45]}, "r²SCAN+rVV10": {"for_electrons": [1.16, 2.94], "for_holes": [3.5, 1.71]}, "PBEsol": {"for_electrons": [0.96, 2.6], "for_holes": [3.13, 1.49]}, "LDA": {"for_electrons": [0.93, 2.54], "for_holes": [3.11, 1.5]}, "RPBE": {"for_electrons": [1.02, 2.67], "for_holes": [3.18, 1.53]}, "TASK": {"for_electrons": [1.44, 3.41], "for_holes": [3.95, 1.98]}, "PBEsol_on_a_finer_k-mesh": {"for_electrons": [0.95, 2.6], "for_holes": [3.14, 1.49]}, "r²SCAN+rVV10_with_spin": {"for_electrons": [1.17, 2.94], "for_holes": [3.49, 1.72]}}, "upward_field_in_the_film_MV_per_cm": {"r²SCAN+rVV10": 10.2, "PBEsol": 9.4, "LDA": 9.2, "RPBE": 9.5, "TASK": 11.2}, "r²SCAN+rVV10_in_the_middle": {"upward_polarisation_of_its_structure_at_no_field_uC_per_cm2": 69.8, "upward_displacement_field_uC_per_cm2": 74.5, "strain_across_the_film_percent": -0.7}, "r²SCAN+rVV10_cation_planes_from_the_bottom": {"height_A": [0.0, 2.49, 5.01, 7.53, 10.04, 12.55, 15.03, 17.49], "cations'_offset_above_their_layer's_anions_A": [null, 0.34, 0.35, 0.36, 0.37, 0.37, 0.38, null], "that_offset_in_the_bulk_A": [0.29, 0.29, 0.29, 0.29, 0.29, 0.29, 0.29, 0.29], "states_at_the_Fermi_level_per_eV_and_cation": [0.15, 0.0056, 0.00047, 4e-05, 2.8e-05, 0.00041, 0.0051, 0.078], "cations'_mean_Bader_charge_e": [2.27, 2.66, 2.66, 2.67, 2.67, 2.67, 2.67, 2.43]}, "r²SCAN+rVV10_interfaces": {"bottom": {"outermost_cations_to_the_electrode's_first_plane_A": 2.82, "that_plane's_buckling_A": 0.13, "outermost_non-metals'_heights_beyond_those_cations_A": {"O": [1.45, 1.5, 1.55, 1.58, 1.71, 1.72]}, "contacts_from_the_film_to_the_electrode": [{"pair": "O–Ti", "per_nm2": 22.7, "shortest_and_mean_A": [2.06, 2.15]}, {"pair": "Zr–Ti", "per_nm2": 12.6, "shortest_and_mean_A": [2.97, 3.45]}, {"pair": "Hf–Ti", "per_nm2": 13.9, "shortest_and_mean_A": [2.99, 3.49]}], "Bader_charge_of_the_electrode's_nearer_half_e_per_nm2": 6.23, "outermost_non-metals'_mean_Bader_charges_e": {"O": -1.4}, "search": "PET-MAD relaxed 192 structures, and DFT tried 4. In J/m² over the chosen one they had 0.05, 0.00, 0.08, 0.08 in r²SCAN+rVV10, roughly, and -0.01, 0.00, 0.02, 0.09 on PET-MAD."}, "top": {"outermost_cations_to_the_electrode's_first_plane_A": 2.34, "that_plane's_buckling_A": 0.09, "outermost_non-metals'_heights_beyond_those_cations_A": {"O": [0.19, 0.2, 0.2, 0.21, 0.22, 0.23]}, "contacts_from_the_film_to_the_electrode": [{"pair": "O–Ir", "per_nm2": 7.6, "shortest_and_mean_A": [2.12, 2.13]}, {"pair": "Zr–Ir", "per_nm2": 15.1, "shortest_and_mean_A": [2.82, 3.01]}, {"pair": "Hf–Ir", "per_nm2": 15.1, "shortest_and_mean_A": [2.82, 3.01]}], "Bader_charge_of_the_electrode's_nearer_half_e_per_nm2": -2.42, "outermost_non-metals'_mean_Bader_charges_e": {"O": -1.18}, "search": "PET-MAD relaxed 192 structures, and DFT tried 3. In J/m² over the chosen one they had 0.00, 0.33, 0.31 in r²SCAN+rVV10, roughly, and 0.00, 0.25, 0.26 on PET-MAD."}}, "r²SCAN+rVV10_structure": {"formula": "O96Hf24Zr24Ir60Ti40N30", "cell_A": [[5.245, 0.0, 0.0], [0.005, 15.105, 0.0], [0.624, -3.553, 40.763]], "only_these_atoms_are_printed": "those from 0.7 Å inside the outermost cations' planes to 3.7 Å outside", "atoms_x_y_z_A": "Ti 3.38 12.00 -2.89; Ti 0.79 10.47 -2.87; Ti 0.72 13.53 -2.86; Ti 0.75 4.49 -2.85; Ti 3.40 2.88 -2.83; Ti 0.65 1.44 -2.80; Ti 3.24 15.03 -2.80; Ti 3.31 9.00 -2.79; Ti 3.36 5.95 -2.77; Ti 0.74 7.46 -2.75; O 4.31 10.54 -1.72; O 1.69 12.04 -1.71; O 4.20 1.32 -1.58; O 1.42 14.97 -1.55; O 4.11 13.57 -1.50; O 1.43 9.05 -1.45; Hf 5.09 15.03 -0.06; Zr 2.50 7.59 -0.03; Zr 2.54 2.47 -0.02; Hf 5.16 4.99 -0.02; Hf 5.19 9.96 0.05; Zr 2.55 12.59 0.08; O 3.44 5.91 0.56; O 0.79 1.55 0.64; O 0.80 6.64 0.65; Zr 2.85 14.97 17.48; Zr 2.85 9.92 17.48; Hf 0.23 7.62 17.49; Zr 2.85 4.88 17.49; Hf 0.22 2.60 17.50; Hf 0.22 12.67 17.50; O 4.69 0.77 17.68; O 2.06 1.70 17.69; O 2.06 11.74 17.69; O 4.69 10.83 17.70; O 2.07 6.72 17.71; O 4.69 5.80 17.72; Ir 4.75 0.97 19.79; Ir 3.68 13.57 19.80; Ir 2.09 11.43 19.80; Ir 4.76 11.05 19.80; Ir 2.09 1.41 19.81; Ir 3.70 3.52 19.81; Ir 4.77 6.04 19.82; Ir 2.11 6.42 19.83; Ir 3.65 8.58 19.85; Ir 1.11 13.96 19.87; Ir 1.07 8.89 19.87; Ir 1.11 3.90 19.88"}}, "polarised_downwards": {"outcome": "It stays polar, with 65% of the bulk's polarisation across its middle, though at a face it became distorted.", "between_the_outermost_cation_planes_A": 17.53, "barriers_at_the_bottom_and_top_eV": {"HSE06's edges on r²SCAN+rVV10's line-up": {"for_electrons": [0.9, 2.53], "for_holes": [4.81, 3.19]}, "r²SCAN+rVV10": {"for_electrons": [0.48, 2.1], "for_holes": [4.07, 2.45]}, "PBEsol": {"for_electrons": [0.37, 1.8], "for_holes": [3.61, 2.19]}, "LDA": {"for_electrons": [0.35, 1.75], "for_holes": [3.58, 2.19]}, "RPBE": {"for_electrons": [0.4, 1.86], "for_holes": [3.7, 2.24]}, "TASK": {"for_electrons": [0.64, 2.46], "for_holes": [4.64, 2.83]}, "PBEsol_on_a_finer_k-mesh": {"for_electrons": [0.37, 1.79], "for_holes": [3.62, 2.2]}, "r²SCAN+rVV10_with_spin": {"for_electrons": [0.46, 2.1], "for_holes": [4.09, 2.46]}}, "upward_field_in_the_film_MV_per_cm": {"r²SCAN+rVV10": 9.3, "PBEsol": 8.1, "LDA": 8.0, "RPBE": 8.3, "TASK": 10.3}, "r²SCAN+rVV10_in_the_middle": {"upward_polarisation_of_its_structure_at_no_field_uC_per_cm2": -35.7, "upward_displacement_field_uC_per_cm2": -31.5, "strain_across_the_film_percent": 0.6}, "r²SCAN+rVV10_cation_planes_from_the_bottom": {"height_A": [0.0, 2.32, 4.83, 7.38, 9.92, 12.46, 15.02, 17.53], "cations'_offset_above_their_layer's_anions_A": [null, -0.12, -0.2, -0.2, -0.2, -0.21, -0.19, null], "that_offset_in_the_bulk_A": [-0.29, -0.29, -0.29, -0.29, -0.29, -0.29, -0.29, -0.29], "states_at_the_Fermi_level_per_eV_and_cation": [0.28, 0.033, 0.0054, 0.00027, 4.8e-05, 0.00029, 0.0035, 0.054], "nearest_phase_of_each_pair_of_neighbouring_layers": ["distorted", "polar downwards, but distorted", "polar downwards", "polar downwards", "polar downwards", "polar downwards", "polar downwards"], "cations'_mean_Bader_charge_e": [2.0, 2.55, 2.65, 2.67, 2.67, 2.67, 2.67, 2.59]}, "r²SCAN+rVV10_interfaces": {"bottom": {"outermost_cations_to_the_electrode's_first_plane_A": 2.66, "that_plane's_buckling_A": 0.15, "outermost_non-metals'_heights_beyond_those_cations_A": {"O": [1.28, 1.29, 1.31, 1.32, 1.47, 1.56]}, "contacts_from_the_film_to_the_electrode": [{"pair": "O–Ti", "per_nm2": 22.7, "shortest_and_mean_A": [2.08, 2.18]}, {"pair": "Hf–Ti", "per_nm2": 12.6, "shortest_and_mean_A": [2.88, 3.29]}, {"pair": "Zr–Ti", "per_nm2": 13.9, "shortest_and_mean_A": [2.91, 3.39]}], "the_film_is_reconstructed_here": "Its atoms under the outermost cations lie up to 0.9 Å from the bulk's sites.", "Bader_charge_of_the_electrode's_nearer_half_e_per_nm2": 5.92, "outermost_non-metals'_mean_Bader_charges_e": {"O": -1.42}, "search": "PET-MAD relaxed 192 structures, and DFT tried 4. In J/m² over the chosen one they had 0.00, 0.08, 0.08, 0.11 in r²SCAN+rVV10, roughly, and 0.00, 0.01, 0.04, 0.08 on PET-MAD."}, "top": {"outermost_cations_to_the_electrode's_first_plane_A": 3.06, "that_plane's_buckling_A": 0.08, "outermost_non-metals'_heights_beyond_those_cations_A": {"O": [1.09, 1.09, 1.09, 1.1, 1.1, 1.1]}, "contacts_from_the_film_to_the_electrode": [{"pair": "O–Ir", "per_nm2": 7.6, "shortest_and_mean_A": [1.99, 1.99]}, {"pair": "Zr–Ir", "per_nm2": 11.4, "shortest_and_mean_A": [3.22, 3.44]}, {"pair": "Hf–Ir", "per_nm2": 11.4, "shortest_and_mean_A": [3.4, 3.5]}], "Bader_charge_of_the_electrode's_nearer_half_e_per_nm2": 0.69, "outermost_non-metals'_mean_Bader_charges_e": {"O": -1.15}, "search": "PET-MAD relaxed 192 structures, and DFT tried 4. In J/m² over the chosen one they had 0.00, 0.11, 0.09, 0.12 in r²SCAN+rVV10, roughly, and 0.00, 0.10, 0.12, 0.15 on PET-MAD."}}, "r²SCAN+rVV10_structure": {"formula": "O96Hf24Zr24Ti40N30Ir60", "cell_A": [[5.245, 0.0, 0.0], [0.005, 15.105, 0.0], [-0.344, 1.843, 41.335]], "only_these_atoms_are_printed": "those from 0.7 Å inside the outermost cations' planes to 3.7 Å outside", "atoms_x_y_z_A": "Ti 3.68 0.03 -2.74; Ti 1.02 1.55 -2.71; Ti 1.04 13.61 -2.68; Ti 1.06 7.59 -2.68; Ti 3.59 3.06 -2.67; Ti 3.70 6.02 -2.66; Ti 0.97 4.59 -2.62; Ti 3.53 12.10 -2.61; Ti 3.66 9.05 -2.61; Ti 1.01 10.60 -2.59; O 1.91 0.03 -1.56; O 4.50 1.55 -1.47; O 4.39 13.78 -1.32; O 1.82 3.13 -1.31; O 1.81 12.10 -1.29; O 4.48 4.39 -1.28; Zr 2.69 5.02 -0.13; Zr 2.65 10.12 -0.03; Hf 0.15 2.77 -0.02; Hf 0.10 12.47 -0.01; Hf 0.05 7.72 0.01; Zr 3.01 15.04 0.18; Hf 0.15 5.20 17.48; Hf 0.15 0.17 17.49; Hf 0.15 10.23 17.49; Zr 2.77 12.47 17.57; Zr 2.77 2.40 17.58; Zr 2.77 7.44 17.59; O 1.54 11.28 18.62; O 1.53 6.23 18.62; O 4.16 11.34 18.63; O 4.16 6.28 18.63; O 1.52 1.21 18.63; O 4.15 1.25 18.64; Ir 2.85 8.69 20.55; Ir 0.22 8.77 20.55; Ir 2.85 3.64 20.57; Ir 2.85 13.74 20.57; Ir 0.24 13.82 20.58; Ir 0.23 3.72 20.60; Ir 4.18 11.26 20.61; Ir 1.55 11.24 20.61; Ir 1.55 6.17 20.61; Ir 1.55 1.16 20.62; Ir 4.17 6.20 20.62; Ir 4.17 1.17 20.63"}}, "notes_on_the_results": {"doubts": ["The top electrode is strained by up to 6.9%."]}, "run_times": ["r²SCAN+rVV10 relaxation of the film's bulk crystal in VASP (12 atoms): 974 s on 32 vCPUs (AMD EPYC).", "r²SCAN+rVV10, PBEsol, LDA, RPBE, TASK band edges of the film's bulk crystal in VASP (12 atoms): 110 s on 32 vCPUs (AMD EPYC).", "HSE06 band edges of the film's bulk crystal in VASP (12 atoms): 2,856 s on 32 vCPUs (AMD EPYC).", "r²SCAN+rVV10 Berry phases and PBEsol optical permittivity of the film's bulk crystal in VASP (12 atoms): 1,084 s on 32 vCPUs (AMD EPYC).", "r²SCAN+rVV10 relaxation of an electrode's bulk crystal in VASP, 2 runs (4 to 8 atoms): 359 to 752 s each on 16 vCPUs (AMD EPYC).", "search for an interface's structure with the learned potential PET-MAD, 4 runs (132 to 142 atoms): 490 to 835 s each on 32 vCPUs (AMD EPYC, Intel Xeon).", "first relaxation of a capacitor with the learned potential PET-MAD, 15 runs (168 to 274 atoms): 13 to 49 s each on 8 vCPUs (AMD EPYC, Intel Xeon).", "r²SCAN+rVV10 relaxation of a capacitor in VASP, with steps from PET-MAD, 17 runs (168 to 274 atoms): 2,132 to 19,823 s each on 32 vCPUs (AMD EPYC, Intel Xeon).", "search for the contact between two electrodes with the learned potential PET-MAD (130 atoms): 145 s on 32 vCPUs (Intel Xeon).", "r²SCAN+rVV10 single point of a capacitor in VASP, with Bader charges by critic2, 2 runs (274 atoms): 4,646 to 6,185 s each on 32 vCPUs (AMD EPYC).", "PBEsol, LDA, RPBE single points of a capacitor in VASP, 2 runs (274 atoms): 6,086 to 6,361 s each on 32 vCPUs (AMD EPYC).", "PBEsol single point of a capacitor in VASP, 2 runs (274 atoms): 4,908 to 5,368 s each on 32 vCPUs (AMD EPYC, Intel Xeon).", "r²SCAN+rVV10 single point of a capacitor with spin in VASP, 2 runs (274 atoms): 11,638 to 15,094 s each on 32 vCPUs (AMD EPYC, Intel Xeon).", "TASK single point of a capacitor in VASP, 2 runs (274 atoms): 4,852 to 5,942 s each on 32 vCPUs (AMD EPYC, Intel Xeon).", "r²SCAN+rVV10 band edges and Berry phase of a crystal that repeats the film's middle in VASP, 2 runs (12 atoms): 85 to 94 s each on 32 vCPUs (AMD EPYC)."]}